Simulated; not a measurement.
{"formula": "PtAu2Al6", "space_group": "Immm", "property": "optical response and colour of a metal", "method": {"name": "r²SCAN", "program": "dft", "known_error": "In our tests on 21 metals, its reflectance near 633 nm missed the measured one by 4 percentage points in the median, but by 19 to 28 in copper, TiN and AuAl₂, and in an earlier test by 38 in VN."}, "notes": ["The spectrum is that of independent particles, without local fields or spin–orbit coupling. The free electrons' damping isn't calculated, but taken as 0.1 eV. The transitions between bands are smeared by 0.1 eV, and their lifetimes, which would smooth peaks and dips, are left out.", "A reflectance is a flat surface's at normal incidence, and the colour is that of its mirror reflection in daylight. They and ε are means over polarisations. The film is free-standing and has that mean ε, and the sunlight is AM1.5G. The sphere is far smaller than the wavelength, and a value for a range is a mean over photon energy. The dip is the lowest clear local minimum from 390 to 750 nm, and its place is only rough.", "r²SCAN puts the filled d bands of Au too high, so any transitions from them begin too low, in a true metal by some tenths of an eV.", "The lowest plasmon is taken as the first energy at which ε₁ rises through zero with an ε₂ under 2, or under 5 if that zero is sharp. The strongest peak of energy loss can lie far higher."], "values": {"unscreened_plasma_energy_of_free_electrons_eV": 7.61, "least_unscreened_plasma_energy_over_polarisations_eV": 7.4, "polarisation_of_plasmon_and_onset": "none, as they are those of the mean ε", "lowest_plasmon_eV": 2.58, "interband_onset_eV": null, "width_of_clear_window_above_plasmon_eV": 0.0, "reflectance_percent": {"450 nm": 14, "550 nm": 78, "633 nm": 88, "650 nm": 89}, "permittivity_at_633_nm": {"ε1": -11, "ε2": 2.8}, "dip_in_reflectance": {"wavelength_nm": 460, "reflectance_percent": 13}, "interband_ε2": {"0.5 eV": 37, "0.75 eV": 31, "1 eV": 12, "1.25 eV": 5.9, "1.5 eV": 3.7, "2 eV": 1.9, "3 eV": 4.3, "5 eV": 7.4}, "plasmonic_quality_−ε1/ε2_at_633_nm": 4.1, "colour_CIELAB": {"L*": 89, "a*": -5, "b*": 65, "C*": 65}, "sunlight_absorbed_by_an_opaque_piece_percent": 23, "daylight_through_a_10_nm_film_percent": 70, "width_of_hyperbolic_range_eV": 0.0, "absorption_of_a_small_sphere_in_water_um2_per_um3": {"400 to 700 nm": 34, "700 to 1350 nm": 1.4}, "mean_interband_ε2_from_800_to_2500_nm": 17}, "structure": {"cell": {"a": 4.23, "b": 5.969, "c": 12.698}, "sites": [["Pt", "2a", 0, 0, 0], ["Au", "4i", 0, 0, 0.3333], ["Al", "4h", 0, 0.2594, 0.5], ["Al", "8l", 0, 0.2454, 0.1631]], "relaxed_in": "r²SCAN", "starting_structure": "a calculated one from the Alexandria database"}, "ground_state": {"method": "r²SCAN", "program": "dft", "energy_above_hull_meV_per_atom": 0, "magnetic_order": "none"}, "notes_on_the_results": {"notes": ["The free electrons' plasma energy is 7.61 eV (7.8 along a, 7.4 along b and 7.6 along c). With the transitions between bands, the lowest plasmon lies at 2.58 eV, where the mean ε₁ rises through zero and ε₂, with the free electrons' part, is 2.2. With such a loss a zero counts only if its width is under a fifth of its energy, and this one's width is 0.28 eV, which depends on the assumed damping. By axis, the lowest plasmons are: 2.57 eV along a, 2.59 eV along b and 2.59 eV along c.", "Up to 8 eV, the mean ε₂ of the transitions between bands has a local peak of 15 at 3.7 eV. It is already over 1 at 0.3 eV, the lowest energy that is looked at, so no onset is given. It is over 1 at the plasmon, so no clear window, in which it would stay under 1, opens there.", "Between 0.5 and 5 eV, a small sphere of it in water absorbs with its most prominent peak at 2.37 eV, where its cross-section for each volume is 135 μm² per μm³ and ε is −3.6 + 1.9i for the polarisation that absorbs most. The sphere's plasmon needs ε₁ near −3.5 and a small ε₂."]}, "run_times": {"this_property": ["r²SCAN single point with independent-particle optics (9 atoms, 432 k-points, 92 bands, k·p interpolation between the k-points): 60 s on 4 vCPUs (AMD EPYC)."]}}